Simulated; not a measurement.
{"formula": "Rb2SF6", "space_group": "Fm-3m", "property": "spin–orbit splittings at the band edges", "method": {"name": "r²SCAN with spin–orbit coupling", "program": "dft", "known_error": "In our tests on 11 semiconductors with no atom heavier than tellurium, r²SCAN's split-off energies were typically 5% under the measured ones (in Carrier and Wei, arXiv:cond-mat/0403409), while its gaps are usually too narrow, and its spin splittings have had only one test against measurement (Sakano et al., arXiv:1205.3005)."}, "notes": ["The bands, and so the gap, were made self-consistent with spin–orbit coupling, with no atom moved.", "The crystal has an inversion, which with time reversal keeps every level twofold, so no band's spins are split.", "The remaining notes are on the crystal's structure and ground state.", "The gap of a halide in r²SCAN is typically 25 to 35% too narrow, by our tests."], "structure": {"cell": {"a": 8.519}, "sites": [["Rb", "8c", 0.25, 0.25, 0.25], ["S", "4a", 0, 0, 0], ["F", "24e", 0.2185, 0, 0]], "relaxed_in": "r²SCAN", "starting_structure": "a calculated one, made by putting other elements into a structure from the Materials Project or the Crystallography Open Database and relaxing it with the learned potential PET-OMat"}, "values": {"r²SCAN_gap_without_the_coupling_eV": 4.11, "r²SCAN_gap_with_the_coupling_eV": 4.1, "valence_top_at": "W", "conduction_bottom_at": "L", "valence_spin_splitting_meV": 0, "valence_spin_splitting_coefficient_α_eV_Å": 0, "conduction_spin_splitting_meV": 0, "conduction_spin_splitting_coefficient_α_eV_Å": 0}, "ground_state": {"method": "r²SCAN", "program": "dft", "energy_above_hull_meV_per_atom": 69, "magnetic_order": "none"}, "notes_on_the_results": {"notes": ["Without the coupling, neither edge is a threefold level that lies clear of the other bands, so no split-off energy is given."]}, "run_times": {"this_property": ["r²SCAN+SOC single point with band energies (9 atoms, 4×4×4 k-mesh, with a search for the band edges over many further k-points): 4 s on 16 vCPUs (Intel Xeon)."]}}